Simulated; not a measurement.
{"formula": "Sr2Bi2Se5", "space_group": "P-3m1", "property": "large polarons", "method": {"name": "r²SCAN+rVV10, by Fröhlich's model and Feynman's solution of it, from the band masses, the Born charges and the vibrations at Γ, with the response to a field in r²SCAN", "program": "dft", "known_error": "In our tests on six simple semiconductors and halides, the electrons' coupling lay within 20% of the value that follows from measurements in five (listed by Devreese, arXiv:cond-mat/0004497) and was half of it in CuCl (whose measured phonon we took from memory), and holes, edges of d or f bands and compounds of Pb, Bi or Po weren't tested."}, "notes": ["Spin–orbit coupling is left out. Where an edge is made of the levels of Bi or Se, other than s levels, it can change that carrier's mass severalfold, and the other values change with the mass.", "Masses are in electron masses, at the polar phonons' energy from each band edge, and α is the Fröhlich coupling. The model leaves out short-range forces, which can trap a carrier whatever its α.", "The remaining notes are on the crystal's structure and ground state.", "The ground state's two gaps alone don't show whether spin–orbit coupling has inverted the bands.", "Without spin–orbit coupling, the gap in r²SCAN+rVV10 of a compound of Pb, Bi or Po can be far wider than the real one, as it is in PbTe and Bi₂Te₃.", "With spin–orbit coupling a gap in r²SCAN+rVV10 is usually too narrow, unless the bands are inverted, so it needn't be nearer the real one than the gap without."], "caution": "Some of these results are doubtful; see the notes after them.", "values": {"electron_frohlich_coupling": 1.12, "electron_polaron_binding_meV": 21, "electron_polaron_mass_m_e": 0.32, "hole_frohlich_coupling": 1.75, "hole_polaron_binding_meV": 32, "hole_polaron_mass_m_e": 0.99, "mean_longitudinal_polar_phonon_meV": 18}, "structure": {"cell": {"a": 4.27, "c": 16.909}, "sites": [["Sr", "2d", "1/3", "2/3", 0.1094], ["Bi", "2c", 0, 0, 0.3316], ["Se", "1a", 0, 0, 0], ["Se", "2d", "1/3", "2/3", 0.4189], ["Se", "2d", "1/3", "2/3", 0.7819]], "relaxed_in": "r²SCAN+rVV10", "starting_structure": "a calculated one, made by putting other elements into a structure from the Materials Project or the Crystallography Open Database and relaxing it with the learned potential PET-OMat"}, "ground_state": {"method": "r²SCAN+rVV10", "program": "dft", "energy_above_hull_meV_per_atom": 36, "magnetic_order": "none"}, "notes_on_the_results": {"notes": ["ε∞ is 9.04 and ε₀ is 30.7, and 1/ε∞ − 1/ε₀, as a mean over directions, is 0.0755. The longitudinal polar modes that screen most lie between 7 and 26 meV. One mean stands for them only roughly.", "Electrons, at Γ: the conductivity mass is 0.26, and α uses ⟨√m⟩² = 0.28. Summed over the polar modes, α is 1.12, and with a mean phonon of 18 meV the length √(ħ/2mω) is 27.5 Å. The polaron is bound by 20.5 meV, and its mass is 0.32. With the band's anisotropy, the coupling adds to the polaron's mass, to first order, as α = 1.27 would in a round band. By direction and band, the masses run from about 0.19 to 0.80 or more, so one mass stands for them only roughly.", "Holes, at Γ: the conductivity mass is 0.67, and α uses ⟨√m⟩² = 0.68. Summed over the polar modes, α is 1.75, and with a mean phonon of 18 meV the length √(ħ/2mω) is 17.6 Å. The polaron is bound by 32.5 meV, and its mass is 0.99. With the band's anisotropy, the coupling adds to the polaron's mass, to first order, as α = 2.06 would in a round band. By direction and band, the masses run from about 0.43 to 2.5 or more, so one mass stands for them only roughly.", "Each band within 0.12 eV of an edge is calculated out to 0.4 Å⁻¹ from it, and interpolated smoothly between the calculated directions. The conductivity mass is from the carriers' mean squared speed in those bands, by Boltzmann's weights. Their kT is set to two fifths of the phonons' energy, so that a parabolic band's current would be carried at that energy.", "For the coupling and the range of masses, a band is taken as a parabola in each direction, which understates α and the polaron's mass where it flattens further out. Where it doesn't reach the phonons' energy, the parabola is fitted where it comes nearest to that, and is rough. In the coupling, a split-off band counts by its Boltzmann factor at 300 K, or is left out if it's over 0.04 eV away and flat in some direction. A polaron's mass is the conductivity mass times the factor that Feynman's whole solution gives for the ellipsoid that best fits its band.", "With so narrow a calculated gap, ε∞ and a light band's mass can be far off, and the polarons' values with them.", "Spin–orbit coupling more than halves the gap in r²SCAN+rVV10, so these values, which leave it out, may be far off."]}, "run_times": {"this_property": ["r²SCAN+rVV10 finite-difference Γ-point phonons with their ground state (9 atoms, 144 k-points): 77 s on 16 vCPUs (Intel Xeon).", "r²SCAN DFPT permittivity and Born charges with their ground state (9 atoms, 144 k-points, further k-points of its own for the field's response): 67 s on 4 vCPUs (AMD EPYC 9R45).", "r²SCAN+rVV10 single point with band energies (9 atoms, 144 k-points, bands at 56 k-points): 10 s on 16 vCPUs (Intel Xeon).", "Together these used 28 vCPU-minutes."]}}